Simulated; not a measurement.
{"material": "amorphous SiO₂/largely crystalline HfO₂ with an oxide layer of 50% Ga and 50% In", "family": "dipole layers between amorphous silica and largely crystalline hafnia", "design": {"dopant": "Ga", "codopant": "In", "share": 50}, "added_cations_1e14_per_cm2": {"Ga": 3.63, "In": 3.63}, "method": "Learned potentials made this structure. NEP89 quenched the two films, and PET-MAD relaxed them, and then, with every mass set to 25 u, melted the middle of the stack at 5000 K, held it at 3200 K for 4.5 ps, cooled it to 1400 K in 9 ps and then to 100 K, and relaxed it. r²SCAN at 500 eV (PAW, Γ point, dipole correction) then relaxed it for up to 12 steps, towards 0.12 eV/Å. Atoms tagged 0 stayed where the potentials put them, and those tagged 2 moved as one body. The undoped stacks' and crystalline oxides' values were calculated beforehand in the DFT code, with the same PAW files. A threshold shift is the vacuum step of a blank, which is the same stack with a layer of HfO₂, less this stack's.", "check_against_measurements": "This method missed its check: for six elements, differences between mean shifts were 0.32 V off, where 0.25 was allowed and predicting no change gives 0.44. That supports a large change's direction, and not its size. The other quantities are unchecked. No measured shift was compared for Ga. No measured shift was compared for In.", "limits": "There is no silicon channel, gate metal or fixed charge, and the layer was put at the interface by hand. The potentials have no explicit long-range electrostatics. PET-MAD's energies favour large dipoles more than r²SCAN's do, so it probably exaggerates differences between layers. The slab's free faces can set its gap. The melt's height is fixed by an assumed volume for each oxide, which the added thickness mostly repeats.", "note": "This is one small glass. Its step scatters from glass to glass by 0.6 to 1.2 V, depending on the layer, so only the mean of many is a prediction. A state's shares are as the DFT code divides it among the atoms, and another division would give other shares.", "zero_of_the_shifts": "The blank only adds HfO₂ to HfO₂, which should shift nothing, yet its vacuum step lies 0.26 ± 0.05 V from that of the stack with no layer, for an unknown cause. So the zero of these shifts is unsure by about that much, and those from the blank were mostly more negative than the measured ones. This layer's mean shift is negative from the blank and positive from the stack with no layer, so the calculation doesn't show which way it moves a threshold.", "threshold_shift_of_all_cells_V": {"mean": -0.091, "standard_error": 0.069, "cells": 128, "mean_from_the_stack_with_no_layer": 0.173}, "r2SCAN": {"vacuum_step_hafnia_less_silica_eV": 0.103, "slab_gap_eV": 2.602, "highest_filled_state_shares": {"O": 0.96, "Si": 0.0, "Hf": 0.04, "Ga": 0.0, "In": 0.0}, "lowest_empty_state_shares": {"O": 0.55, "Si": 0.02, "Hf": 0.07, "Ga": 0.06, "In": 0.3}, "threshold_shift_V": -1.157, "largest_force_left_eV_per_angstrom": 0.042, "dopants": {"Ga": {"effective_coordination_number": 4.03, "oxygen_bond_angstrom": 1.865, "share_of_its_oxygens_on_Si": 0.25, "share_of_its_oxygens_on_Hf": 0.56}, "In": {"effective_coordination_number": 4.99, "oxygen_bond_angstrom": 2.169, "share_of_its_oxygens_on_Si": 0.12, "share_of_its_oxygens_on_Hf": 0.69}}, "Si_O_Si_bridges": 46, "oxygens_on_one_Si": 4, "O_O_bonds": 0}, "structure_from_the_learned_potentials": {"cell_angstrom": [10.5, 10.5, 29.0], "elements": "O Si O O O Si Si Si Si O O Si O O Si O O Si O O O Si O O O O O Si Si Si O O O O O Si O Si O Si O O O Si Si O O O Si Si O O Si O Si O O O O O O Si O O Si O O O O O O Si Hf O O Hf O Hf O Hf O O Hf O Hf O O O O O Hf Hf Hf O O Hf O O O Hf O Hf O Hf O O O O Hf Hf Hf Hf O Hf O O O Hf O O O O O Hf O Hf O O O O Hf O O O O Hf O O O O O Hf O O Ga Ga O Ga O In O In O O O O O In In O O O Ga O", "tags": "00010110100001111010110111100011010001011100000110011110100001100101011122221121112222111111222122112222111122111222211221212211111221112122221111111111111111111111", "positions_angstrom": [[9.705, 2.914, 5.354], [5.353, 4.503, 6.765], [2.316, 9.972, 5.879], [6.242, 3.588, 10.62], [0.91, 6.389, 7.694], [9.206, 6.104, 12.034], [5.225, 0.296, 12.945], [0.956, 6.766, 6.095], [1.613, 7.051, 11.722], [6.154, 0.969, 7.96], [7.594, 1.298, 5.792], [10.492, 2.656, 8.504], [0.578, 3.699, 7.409], [7.635, 8.569, 10.229], [4.994, 2.652, 11.047], [1.439, 7.2, 10.122], [2.259, 10.136, 10.306], [9.18, 1.547, 6.13], [5.453, 9.943, 9.953], [6.654, 5.392, 6.385], [1.243, 3.477, 11.656], [2.33, 9.954, 11.934], [1.204, 1.643, 8.882], [1.125, 0.223, 12.622], [8.082, 6.669, 12.983], [5.531, 1.721, 12.24], [9.378, 4.507, 12.165], [7.882, 5.614, 7.391], [3.874, 9.891, 6.415], [2.011, 6.292, 8.88], [0.181, 6.765, 12.568], [6.413, 6.213, 10.062], [5.508, 2.968, 6.248], [2.513, 5.76, 12.049], [10.183, 0.298, 5.781], [0.75, 9.684, 6.344], [4.953, 0.424, 5.712], [7.746, 7.089, 9.681], [9.308, 1.839, 7.729], [2.468, 4.391, 11.164], [10.204, 10.412, 10.274], [3.81, 3.616, 11.516], [0.666, 5.363, 5.272], [6.073, 1.426, 6.394], [3.725, 6.947, 6.577], [9.153, 5.271, 6.546], [5.13, 4.514, 8.386], [2.289, 4.843, 9.597], [10.157, 3.306, 11.418], [10.303, 4.247, 6.087], [4.221, 5.457, 6.12], [9.906, 3.36, 9.822], [1.02, 0.072, 9.332], [7.803, 0.574, 10.781], [6.32, 4.694, 9.474], [3.804, 10.355, 7.979], [9.623, 1.929, 12.025], [2.442, 7.147, 5.642], [4.506, 8.368, 6.34], [0.769, 9.697, 7.977], [0.193, 8.203, 5.878], [6.816, 9.809, 10.768], [5.799, 0.228, 14.429], [7.91, 7.113, 8.041], [4.909, 0.551, 8.929], [2.242, 8.369, 12.329], [7.689, 4.542, 8.612], [4.413, 1.816, 9.785], [3.37, 6.848, 8.174], [3.75, 10.407, 12.526], [9.034, 6.475, 10.469], [9.281, 0.441, 11.489], [0.931, 6.671, 23.29], [0.923, 2.669, 21.721], [0.931, 5.194, 21.906], [4.429, 1.417, 23.302], [6.093, 5.751, 15.222], [0.322, 10.454, 14.436], [2.681, 5.521, 23.722], [1.123, 10.174, 19.314], [7.541, 1.385, 18.975], [1.113, 5.176, 18.298], [6.179, 4.08, 22.195], [6.181, 0.269, 23.728], [0.928, 1.414, 23.301], [7.927, 10.448, 21.907], [3.034, 6.586, 19.73], [0.453, 1.464, 19.273], [2.706, 3.919, 20.128], [0.862, 8.455, 18.14], [5.699, 4.353, 16.477], [4.374, 8.072, 19.559], [7.93, 6.67, 23.292], [4.426, 7.918, 21.714], [0.929, 10.449, 21.9], [3.806, 1.735, 17.14], [2.678, 2.711, 23.676], [7.924, 2.67, 21.716], [2.77, 9.352, 20.104], [2.42, 4.86, 16.732], [6.182, 7.96, 23.669], [7.929, 1.419, 23.3], [4.43, 10.445, 21.913], [2.679, 4.079, 22.2], [0.575, 1.651, 15.208], [8.636, 0.506, 15.097], [2.438, 0.164, 17.71], [0.803, 4.517, 15.445], [6.179, 9.332, 22.197], [9.678, 9.335, 22.186], [7.865, 9.924, 19.391], [2.246, 8.798, 16.566], [9.105, 9.963, 12.804], [4.43, 6.665, 23.297], [2.673, 7.963, 23.667], [9.672, 2.715, 23.678], [7.925, 7.92, 21.707], [0.965, 3.326, 19.392], [6.215, 3.97, 20.157], [9.68, 5.525, 23.72], [4.429, 5.194, 21.906], [9.644, 4.004, 20.035], [9.68, 7.966, 23.657], [4.437, 4.785, 19.51], [4.426, 2.666, 21.717], [2.678, 9.331, 22.192], [5.604, 0.566, 17.081], [4.594, 2.932, 18.389], [9.723, 9.538, 20.068], [7.121, 8.488, 15.014], [7.901, 3.304, 19.332], [9.681, 0.271, 23.717], [6.18, 5.519, 23.72], [9.176, 2.743, 17.348], [8.997, 6.456, 15.793], [7.783, 1.347, 16.717], [2.675, 0.268, 23.721], [9.227, 6.872, 18.983], [7.929, 5.198, 21.904], [0.932, 7.92, 21.703], [6.176, 2.711, 23.671], [9.678, 4.082, 22.201], [6.051, 9.322, 20.05], [0.125, 8.638, 15.521], [7.576, 9.972, 13.987], [0.19, 2.973, 16.302], [1.799, 2.932, 17.464], [7.516, 6.686, 14.713], [6.31, 9.645, 12.324], [9.3, 8.096, 17.161], [2.173, 6.78, 15.91], [0.852, 6.79, 19.633], [7.181, 8.122, 17.92], [6.718, 2.797, 15.963], [2.26, 9.92, 15.025], [8.663, 10.085, 17.558], [7.2, 4.782, 17.982], [5.83, 9.088, 16.53], [0.348, 6.508, 14.889], [4.104, 8.419, 17.461], [5.706, 6.508, 19.621], [4.21, 5.391, 17.59], [7.394, 6.475, 18.832], [3.849, 3.414, 15.906]]}, "structure_after_r2SCAN": {"cell_angstrom": [10.5, 10.5, 29.0], "elements": "O Si O O O Si Si Si Si O O Si O O Si O O Si O O O Si O O O O O Si Si Si O O O O O Si O Si O Si O O O Si Si O O O Si Si O O Si O Si O O O O O O Si O O Si O O O O O O Si Hf O O Hf O Hf O Hf O O Hf O Hf O O O O O Hf Hf Hf O O Hf O O O Hf O Hf O Hf O O O O Hf Hf Hf Hf O Hf O O O Hf O O O O O Hf O Hf O O O O Hf O O O O Hf O O O O O Hf O O Ga Ga O Ga O In O In O O O O O In In O O O Ga O", "tags": "00010110100001111010110111100011010001011100000110011110100001100101011122221121112222111111222122112222111122111222211221212211111221112122221111111111111111111111", "positions_angstrom": [[9.705, 2.914, 5.354], [5.353, 4.503, 6.765], [2.316, 9.972, 5.879], [6.24, 3.591, 10.617], [0.91, 6.389, 7.694], [9.189, 6.169, 12.044], [5.169, 0.331, 12.945], [0.956, 6.766, 6.095], [1.59, 7.097, 11.708], [6.154, 0.969, 7.96], [7.594, 1.298, 5.792], [10.492, 2.656, 8.504], [0.578, 3.699, 7.409], [7.598, 8.58, 10.251], [4.979, 2.676, 11.047], [1.446, 7.227, 10.102], [2.229, 10.12, 10.284], [9.18, 1.547, 6.13], [5.432, 9.938, 9.954], [6.654, 5.392, 6.385], [1.223, 3.515, 11.66], [2.283, 9.998, 11.918], [1.204, 1.643, 8.882], [1.098, 0.345, 12.541], [8.087, 6.761, 12.996], [5.492, 1.76, 12.259], [9.361, 4.569, 12.145], [7.882, 5.614, 7.391], [3.874, 9.891, 6.415], [2.011, 6.292, 8.88], [0.156, 6.846, 12.53], [6.404, 6.218, 10.05], [5.508, 2.968, 6.248], [2.497, 5.809, 12.036], [10.183, 0.298, 5.781], [0.75, 9.684, 6.344], [4.953, 0.424, 5.712], [7.732, 7.109, 9.683], [9.308, 1.839, 7.729], [2.451, 4.428, 11.176], [10.158, 10.45, 10.239], [3.802, 3.655, 11.497], [0.666, 5.363, 5.272], [6.073, 1.426, 6.394], [3.725, 6.947, 6.577], [9.153, 5.271, 6.546], [5.13, 4.514, 8.386], [2.271, 4.85, 9.598], [10.138, 3.368, 11.408], [10.303, 4.247, 6.087], [4.221, 5.457, 6.12], [9.913, 3.396, 9.802], [0.996, 0.077, 9.328], [7.764, 0.606, 10.743], [6.321, 4.697, 9.474], [3.804, 10.355, 7.979], [9.575, 1.99, 11.985], [2.442, 7.147, 5.642], [4.506, 8.368, 6.34], [0.769, 9.697, 7.977], [0.193, 8.203, 5.878], [6.792, 9.832, 10.781], [5.688, 0.279, 14.446], [7.91, 7.113, 8.041], [4.909, 0.551, 8.929], [2.178, 8.425, 12.343], [7.689, 4.542, 8.612], [4.416, 1.819, 9.786], [3.37, 6.848, 8.174], [3.723, 10.43, 12.466], [9.018, 6.505, 10.466], [9.244, 0.499, 11.455], [0.877, 7.222, 23.24], [0.869, 3.22, 21.672], [0.877, 5.746, 21.856], [4.375, 1.968, 23.252], [6.002, 6.138, 15.161], [0.284, 10.804, 14.381], [2.627, 6.072, 23.672], [1.064, 10.654, 19.256], [7.512, 1.877, 18.892], [1.07, 5.65, 18.224], [6.125, 4.632, 22.146], [6.127, 0.82, 23.679], [0.874, 1.965, 23.252], [7.873, 10.999, 21.858], [2.98, 7.101, 19.675], [0.445, 1.952, 19.237], [2.637, 4.439, 20.076], [0.804, 8.921, 18.081], [5.672, 4.763, 16.456], [4.33, 8.589, 19.537], [7.876, 7.221, 23.243], [4.372, 8.469, 21.665], [0.875, 11.0, 21.851], [3.804, 2.166, 17.15], [2.624, 3.262, 23.627], [7.87, 3.222, 21.667], [2.724, 9.873, 20.049], [2.398, 5.289, 16.691], [6.128, 8.511, 23.62], [7.875, 1.97, 23.251], [4.376, 10.996, 21.864], [2.625, 4.63, 22.151], [0.506, 2.038, 15.085], [8.546, 0.899, 14.978], [2.394, 0.61, 17.646], [0.823, 4.914, 15.342], [6.125, 9.883, 22.148], [9.624, 9.886, 22.137], [7.804, 10.41, 19.324], [2.226, 9.217, 16.562], [9.079, 10.065, 12.791], [4.376, 7.216, 23.247], [2.619, 8.514, 23.618], [9.618, 3.266, 23.628], [7.871, 8.471, 21.658], [0.904, 3.823, 19.344], [6.175, 4.499, 20.116], [9.626, 6.077, 23.67], [4.375, 5.745, 21.857], [9.582, 4.497, 19.975], [9.626, 8.517, 23.608], [4.382, 5.279, 19.477], [4.372, 3.218, 21.667], [2.624, 9.882, 22.143], [5.58, 1.02, 17.024], [4.572, 3.4, 18.379], [9.659, 10.059, 20.01], [7.216, 8.764, 15.079], [7.833, 3.787, 19.314], [9.627, 0.822, 23.668], [6.126, 6.07, 23.671], [9.18, 3.181, 17.235], [8.978, 6.782, 15.824], [7.801, 1.812, 16.642], [2.621, 0.82, 23.671], [9.181, 7.333, 18.946], [7.875, 5.749, 21.855], [0.878, 8.471, 21.654], [6.122, 3.263, 23.622], [9.624, 4.634, 22.151], [5.984, 9.856, 19.999], [0.022, 9.024, 15.458], [7.59, 10.192, 13.995], [0.206, 3.372, 16.209], [1.746, 3.38, 17.409], [7.514, 6.955, 14.724], [6.298, 9.722, 12.343], [9.216, 8.528, 17.113], [2.136, 7.21, 15.888], [0.817, 7.262, 19.577], [7.136, 8.61, 17.923], [6.692, 3.225, 15.886], [2.186, 10.292, 14.982], [8.638, 10.547, 17.488], [7.156, 5.261, 17.94], [5.808, 9.527, 16.473], [0.303, 6.898, 14.894], [4.08, 8.875, 17.409], [5.647, 7.012, 19.577], [4.166, 5.828, 17.545], [7.345, 6.952, 18.836], [3.836, 3.807, 15.894]]}, "run_times": ["melt and quench of 2 cells with the learned potential PET-MAD, 64 runs (164 atoms): 2,065 to 4,685 s each on 4 vCPUs (AMD EPYC, Intel Xeon).", "r²SCAN relaxation, 128 runs (164 atoms): 97 to 764 s each on 16 vCPUs (AMD EPYC, Intel Xeon).", "HSE06 single point, 4 runs (164 atoms): 404 to 773 s each on 16 vCPUs (AMD EPYC, Intel Xeon)."]}